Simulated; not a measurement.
{"material": "Ge/Al₀.₆₈₇₅Ga₀.₃₁₂₅As₀.₆₈₇₅P₀.₃₁₂₅ on Ge(110)", "family": "junctions between semiconductors of different families", "design": {"substrate": "Ge", "face": "110", "first": "Ge", "second": "Al0.6875Ga0.3125As0.6875P0.3125"}, "junction": "Ge/Al₀.₆₈₇₅Ga₀.₃₁₂₅As₀.₆₈₇₅P₀.₃₁₂₅ on Ge(110)", "substrate": "Ge", "face": "110", "method": "VASP. Each layer is strained to the substrate's lattice and relaxed in r²SCAN+rVV10. Its band edges are HSE06's, plus the shift that spin–orbit coupling gives the valence edge in r²SCAN. A superlattice of the two, relaxed in r²SCAN, lines them up. An alloy's conduction edge is the centre of its lowest unfolded valley. Its valence edge comes from the centre of its cell's three top levels, split again by the standard three-band formula, with its parents' calculated splitting under this strain and the cell's own strength of spin–orbit coupling.", "check_against_measurements": {"summary": "Against 14 measured junctions between families, the barrier for holes missed by 0.38 eV on average and by up to 0.75. Ten have germanium or its tin alloy as one side, six of them from one laboratory, and all ten steps came out too large in size. Only two join a III–V to a II–VI, and both came out about 0.2 eV too small. The other two, with silicon and copper chloride, came out 0.6 eV too small, and silicon-rich layers were left out of these rules after that was seen. Ten were measured on (001), where the offset depends on the interface's make-up, and all were calculated on (110). Barriers for electrons missed by 0.34 on average, their changes were no better than predicting none, and the gaps weren't scored.", "properties": {"barrier for holes": {"bar": "missed, with values 0.38 eV off on average against a bar of 0.34, though its error in a change is 0.17 where predicting no change has 0.49", "least_change_taken_as_resolved": "0.65 eV"}}, "failed": {"barrier for electrons": "an error in a change of 0.34 eV, against a bar of 0.17 and 0.33 for predicting no change"}}, "limits": "The atoms are at rest and the interfaces abrupt. Each layer is taken as coherent and uniform, whether or not it could be grown so. This method's gaps are mostly too small, by up to about 0.3 eV in cubic III–V compounds, 0.5 in cubic II–VI ones and 0.9 in ZnO, so it can close a narrow gap that is really open. Real interfaces between families mix and dope each other, which is left out. Against the centre of the top levels in cells of 256 atoms, in r²SCAN without spin–orbit coupling, an alloy's valence edge was mostly within 0.04 eV, but up to 0.12 too low in alloys of very unlike anions, whose highest, partly localised level lay up to 0.18 above it. The small cell also mixes the valleys, so the conduction edge can lie 0.3 eV above the cell's lowest level, and is then uncertain by about 0.1.", "definition": "A barrier is the step in energy that a carrier meets in passing from the first layer into the second, as the mean of the superlattice's two interfaces. For electrons it is the second layer's conduction edge less the first's, and for holes the first layer's valence edge less the second's.", "barriers_eV": {"HSE06": {"electrons": 0.088, "holes": 1.116}, "HSE06 with spin–orbit coupling": {"electrons": 0.088, "holes": 1.158}}, "alignment_as_calculated": "of type I, with both carriers in the first layer, though its smaller barrier is near enough to zero for the method's error to change the type", "first_layer": {"material": "Ge", "cell": "four atoms", "unstrained_a_by_Vegards_law_A": 5.65, "mean_strain_in_plane_percent": 0.0, "strain_along_growth_axis_percent": -0.0, "mean_tensile_stress_in_plane_GPa": -0.1, "mean_bond_lengths_A": {"Ge–Ge": 2.447}, "band_gap_eV": {"HSE06": 0.812, "HSE06 with spin–orbit coupling": 0.716}, "HSE06_valleys_above_conduction_edge_eV": {"L": [-0.0, -0.0, 0.0, 0.0], "Γ": [0.09], "Δ": [0.24, 0.24, 0.24], "X": [0.44, 0.44, 0.44]}, "r2SCAN_splitting_of_top_two_valence_bands_eV": 0.0, "structure_before_relaxing": {"cell_A": [[3.995, 0.0, 0.0], [0.0, 5.65, 0.0], [0.0, 0.0, 3.995]], "symbols": ["Ge", "Ge", "Ge", "Ge"], "positions_A": [[0.0, 0.0, 0.999], [0.0, 1.412, 2.996], [1.998, 2.825, 2.996], [1.998, 4.238, 0.999]]}, "structure_after_relaxing": {"cell_A": [[3.995, 0.0, 0.0], [0.0, 5.65, 0.0], [0.0, 0.0, 3.995]], "symbols": ["Ge", "Ge", "Ge", "Ge"], "positions_A": [[0.0, 0.0, 0.999], [0.0, 1.412, 2.996], [1.998, 2.825, 2.996], [1.998, 4.238, 0.999]]}}, "second_layer": {"material": "Al0.6875Ga0.3125As0.6875P0.3125", "cell": "one special quasirandom structure of 32 atoms", "unstrained_a_by_Vegards_law_A": 5.596, "mean_strain_in_plane_percent": 0.96, "strain_along_growth_axis_percent": -0.54, "mean_tensile_stress_in_plane_GPa": 1.6, "mean_bond_lengths_A": {"Al–As": 2.455, "Al–P": 2.39, "Ga–As": 2.456, "Ga–P": 2.39}, "band_gap_eV": {"HSE06": 2.016, "HSE06 with spin–orbit coupling": 1.962}, "HSE06_valleys_above_conduction_edge_eV": {"X": [0.0, 0.01, 0.02], "Δ": [0.1, 0.11, 0.11], "L": [0.47, 0.46, 0.61, 0.58], "Γ": [0.5]}, "splitting_of_top_two_valence_bands_from_its_parents_under_this_strain_eV": 0.082, "small_cells_own_highest_level_above_the_valence_edge_eV": 0.019, "structure_before_relaxing": {"cell_A": [[7.99, 0.0, 0.0], [0.0, 11.3, 0.0], [0.0, 0.0, 7.868]], "symbols": ["Al", "As", "Al", "As", "Ga", "As", "Al", "As", "Al", "As", "Ga", "As", "Al", "As", "Al", "As", "Al", "P", "Al", "P", "Al", "As", "Al", "P", "Al", "P", "Ga", "P", "Ga", "As", "Ga", "As"], "positions_A": [[0.0, 0.0, 0.984], [0.0, 1.412, 2.951], [1.998, 2.825, 2.951], [1.998, 4.238, 0.984], [0.0, 0.0, 4.918], [0.0, 1.412, 6.885], [1.998, 2.825, 6.885], [1.998, 4.238, 4.918], [0.0, 5.65, 0.984], [0.0, 7.062, 2.951], [1.998, 8.475, 2.951], [1.998, 9.888, 0.984], [0.0, 5.65, 4.918], [0.0, 7.062, 6.885], [1.998, 8.475, 6.885], [1.998, 9.888, 4.918], [3.995, 0.0, 0.984], [3.995, 1.412, 2.951], [5.993, 2.825, 2.951], [5.993, 4.238, 0.984], [3.995, 0.0, 4.918], [3.995, 1.412, 6.885], [5.993, 2.825, 6.885], [5.993, 4.238, 4.918], [3.995, 5.65, 0.984], [3.995, 7.062, 2.951], [5.993, 8.475, 2.951], [5.993, 9.888, 0.984], [3.995, 5.65, 4.918], [3.995, 7.062, 6.885], [5.993, 8.475, 6.885], [5.993, 9.888, 4.918]]}, "structure_after_relaxing": {"cell_A": [[7.99, 0.0, 0.0], [0.0, 11.3, 0.0], [0.0, 0.0, 7.872]], "symbols": ["Al", "As", "Al", "As", "Ga", "As", "Al", "As", "Al", "As", "Ga", "As", "Al", "As", "Al", "As", "Al", "P", "Al", "P", "Al", "As", "Al", "P", "Al", "P", "Ga", "P", "Ga", "As", "Ga", "As"], "positions_A": [[-0.052, -0.049, 0.996], [-0.021, 1.435, 2.94], [2.044, 2.775, 2.944], [2.011, 4.25, 0.999], [-0.007, -0.007, 4.909], [-0.023, 1.429, 6.9], [2.008, 2.819, 6.893], [2.011, 4.247, 4.904], [-0.049, 5.601, 0.992], [-0.02, 7.056, 2.946], [2.041, 8.415, 2.951], [2.013, 9.895, 0.996], [-0.055, 5.611, 4.911], [-0.022, 7.055, 6.894], [2.001, 8.458, 6.89], [2.017, 9.893, 4.908], [4.046, -0.001, 1.027], [4.021, 1.43, 2.94], [5.951, 2.856, 2.954], [5.978, 4.24, 0.999], [4.003, 0.046, 4.875], [4.019, 1.426, 6.897], [5.981, 2.9, 6.885], [5.977, 4.243, 4.904], [4.043, 5.644, 1.027], [4.019, 7.056, 2.942], [5.952, 8.466, 2.915], [5.977, 9.888, 1.001], [4.047, 5.662, 4.876], [4.012, 7.057, 6.896], [5.984, 8.511, 6.928], [5.975, 9.895, 4.906]]}}, "superlattice_before_relaxing": {"cell_A": [[7.99, 0.0, 0.0], [0.0, 11.3, 0.0], [0.0, 0.0, 31.724]], "symbols": ["Ge", "Ge", "Ge", "Ge", "Ge", "Ge", "Ge", "Ge", "Ge", "Ge", "Ge", "Ge", "Ge", "Ge", "Ge", "Ge", "Ge", "Ge", "Ge", "Ge", "Ge", "Ge", "Ge", "Ge", "Ge", "Ge", "Ge", "Ge", "Ge", "Ge", "Ge", "Ge", "Ge", "Ge", "Ge", "Ge", "Ge", "Ge", "Ge", "Ge", "Ge", "Ge", "Ge", "Ge", "Ge", "Ge", "Ge", "Ge", "Ge", "Ge", "Ge", "Ge", "Ge", "Ge", "Ge", "Ge", "Ge", "Ge", "Ge", "Ge", "Ge", "Ge", "Ge", "Ge", "Al", "As", "Al", "As", "Ga", "As", "Al", "As", "Al", "As", "Ga", "As", "Al", "As", "Al", "As", "Al", "P", "Al", "P", "Al", "As", "Al", "P", "Al", "P", "Ga", "P", "Ga", "As", "Ga", "As", "Al", "As", "Al", "As", "Ga", "As", "Al", "As", "Al", "As", "Ga", "As", "Al", "As", "Al", "As", "Al", "P", "Al", "P", "Al", "As", "Al", "P", "Al", "P", "Ga", "P", "Ga", "As", "Ga", "As"], "positions_A": [[7.99, 0.0, 0.999], [7.99, 1.412, 2.996], [1.998, 2.825, 2.996], [1.998, 4.238, 0.999], [7.99, 0.0, 4.994], [7.99, 1.412, 6.992], [1.998, 2.825, 6.992], [1.998, 4.238, 4.994], [7.99, 0.0, 8.989], [7.99, 1.412, 10.987], [1.998, 2.825, 10.987], [1.998, 4.238, 8.989], [7.99, 0.0, 12.984], [7.99, 1.412, 14.982], [1.998, 2.825, 14.982], [1.998, 4.238, 12.984], [7.99, 5.65, 0.999], [7.99, 7.062, 2.996], [1.998, 8.475, 2.996], [1.998, 9.888, 0.999], [7.99, 5.65, 4.994], [7.99, 7.062, 6.992], [1.998, 8.475, 6.992], [1.998, 9.888, 4.994], [7.99, 5.65, 8.989], [7.99, 7.062, 10.987], [1.998, 8.475, 10.987], [1.998, 9.888, 8.989], [7.99, 5.65, 12.984], [7.99, 7.062, 14.982], [1.998, 8.475, 14.982], [1.998, 9.888, 12.984], [3.995, 0.0, 0.999], [3.995, 1.412, 2.996], [5.993, 2.825, 2.996], [5.993, 4.238, 0.999], [3.995, 0.0, 4.994], [3.995, 1.412, 6.992], [5.993, 2.825, 6.992], [5.993, 4.238, 4.994], [3.995, 0.0, 8.989], [3.995, 1.412, 10.987], [5.993, 2.825, 10.987], [5.993, 4.238, 8.989], [3.995, 0.0, 12.984], [3.995, 1.412, 14.982], [5.993, 2.825, 14.982], [5.993, 4.238, 12.984], [3.995, 5.65, 0.999], [3.995, 7.062, 2.996], [5.993, 8.475, 2.996], [5.993, 9.888, 0.999], [3.995, 5.65, 4.994], [3.995, 7.062, 6.992], [5.993, 8.475, 6.992], [5.993, 9.888, 4.994], [3.995, 5.65, 8.989], [3.995, 7.062, 10.987], [5.993, 8.475, 10.987], [5.993, 9.888, 8.989], [3.995, 5.65, 12.984], [3.995, 7.062, 14.982], [5.993, 8.475, 14.982], [5.993, 9.888, 12.984], [7.939, 11.251, 16.977], [7.969, 1.435, 18.92], [2.044, 2.775, 18.925], [2.011, 4.25, 16.979], [7.984, 11.293, 20.889], [7.968, 1.429, 22.88], [2.008, 2.819, 22.874], [2.011, 4.247, 20.884], [7.942, 5.601, 16.973], [7.97, 7.056, 18.926], [2.041, 8.415, 18.932], [2.013, 9.895, 16.977], [7.935, 5.611, 20.892], [7.969, 7.055, 22.874], [2.001, 8.458, 22.87], [2.017, 9.893, 20.889], [4.046, 11.299, 17.008], [4.021, 1.43, 18.921], [5.951, 2.856, 18.935], [5.978, 4.24, 16.98], [4.003, 0.046, 20.855], [4.019, 1.426, 22.878], [5.981, 2.9, 22.865], [5.977, 4.243, 20.885], [4.043, 5.644, 17.007], [4.019, 7.056, 18.923], [5.952, 8.466, 18.895], [5.977, 9.888, 16.982], [4.047, 5.662, 20.856], [4.012, 7.057, 22.877], [5.984, 8.511, 22.908], [5.975, 9.895, 20.887], [7.939, 11.251, 24.848], [7.969, 1.435, 26.792], [2.044, 2.775, 26.796], [2.011, 4.25, 24.851], [7.984, 11.293, 28.761], [7.968, 1.429, 30.752], [2.008, 2.819, 30.746], [2.011, 4.247, 28.756], [7.942, 5.601, 24.844], [7.97, 7.056, 26.798], [2.041, 8.415, 26.803], [2.013, 9.895, 24.849], [7.935, 5.611, 28.763], [7.969, 7.055, 30.746], [2.001, 8.458, 30.742], [2.017, 9.893, 28.76], [4.046, 11.299, 24.879], [4.021, 1.43, 26.792], [5.951, 2.856, 26.806], [5.978, 4.24, 24.851], [4.003, 0.046, 28.727], [4.019, 1.426, 30.749], [5.981, 2.9, 30.737], [5.977, 4.243, 28.756], [4.043, 5.644, 24.879], [4.019, 7.056, 26.794], [5.952, 8.466, 26.767], [5.977, 9.888, 24.853], [4.047, 5.662, 28.728], [4.012, 7.057, 30.748], [5.984, 8.511, 30.78], [5.975, 9.895, 28.758]]}, "superlattice_after_relaxing": {"cell_A": [[7.99, 0.0, 0.0], [0.0, 11.3, 0.0], [0.0, 0.0, 31.724]], "symbols": ["Ge", "Ge", "Ge", "Ge", "Ge", "Ge", "Ge", "Ge", "Ge", "Ge", "Ge", "Ge", "Ge", "Ge", "Ge", "Ge", "Ge", "Ge", "Ge", "Ge", "Ge", "Ge", "Ge", "Ge", "Ge", "Ge", "Ge", "Ge", "Ge", "Ge", "Ge", "Ge", "Ge", "Ge", "Ge", "Ge", "Ge", "Ge", "Ge", "Ge", "Ge", "Ge", "Ge", "Ge", "Ge", "Ge", "Ge", "Ge", "Ge", "Ge", "Ge", "Ge", "Ge", "Ge", "Ge", "Ge", "Ge", "Ge", "Ge", "Ge", "Ge", "Ge", "Ge", "Ge", "Al", "As", "Al", "As", "Ga", "As", "Al", "As", "Al", "As", "Ga", "As", "Al", "As", "Al", "As", "Al", "P", "Al", "P", "Al", "As", "Al", "P", "Al", "P", "Ga", "P", "Ga", "As", "Ga", "As", "Al", "As", "Al", "As", "Ga", "As", "Al", "As", "Al", "As", "Ga", "As", "Al", "As", "Al", "As", "Al", "P", "Al", "P", "Al", "As", "Al", "P", "Al", "P", "Ga", "P", "Ga", "As", "Ga", "As"], "positions_A": [[7.992, 0.038, 1.045], [7.99, 1.516, 3.0], [1.997, 2.93, 3.017], [1.993, 4.268, 0.979], [7.989, 0.092, 4.996], [7.988, 1.504, 6.994], [1.996, 2.916, 7.01], [1.997, 4.327, 5.016], [7.988, 0.09, 8.991], [7.991, 1.504, 10.985], [1.996, 2.92, 11.007], [1.997, 4.328, 9.007], [7.986, 0.11, 12.987], [7.976, 1.427, 15.043], [2.0, 2.825, 14.942], [1.994, 4.335, 13.007], [7.989, 5.681, 1.062], [7.993, 7.169, 3.004], [1.997, 8.587, 3.014], [1.995, 9.915, 0.963], [7.99, 5.741, 4.996], [7.988, 7.152, 6.995], [1.996, 8.565, 7.01], [1.997, 9.98, 5.016], [7.989, 5.74, 8.991], [7.991, 7.151, 10.986], [1.996, 8.568, 11.009], [1.997, 9.978, 9.007], [7.987, 5.76, 12.989], [7.975, 7.086, 15.038], [2.0, 8.483, 14.948], [1.994, 9.988, 13.009], [3.993, 0.029, 1.044], [3.994, 1.515, 2.996], [5.992, 2.927, 3.001], [5.997, 4.268, 0.959], [3.995, 0.093, 4.995], [3.995, 1.504, 6.995], [5.991, 2.919, 7.009], [5.991, 4.328, 5.007], [3.994, 0.091, 8.994], [3.992, 1.503, 10.992], [5.991, 2.914, 11.019], [5.991, 4.327, 9.014], [3.997, 0.102, 12.994], [4.008, 1.429, 15.042], [5.988, 2.872, 14.99], [5.994, 4.341, 13.018], [3.997, 5.672, 1.05], [3.991, 7.167, 2.994], [5.992, 8.575, 3.019], [5.996, 9.925, 0.986], [3.993, 5.742, 4.992], [3.994, 7.152, 6.995], [5.991, 8.566, 7.013], [5.991, 9.979, 5.017], [3.994, 5.741, 8.994], [3.992, 7.15, 10.994], [5.991, 8.562, 11.017], [5.991, 9.976, 9.014], [3.997, 5.752, 12.998], [4.008, 7.089, 15.042], [5.988, 8.529, 14.979], [5.994, 9.993, 13.01], [7.935, 11.188, 16.974], [7.97, 1.35, 18.931], [2.045, 2.681, 18.916], [2.012, 4.186, 16.984], [7.985, 11.21, 20.892], [7.97, 1.348, 22.879], [2.008, 2.738, 22.857], [2.011, 4.166, 20.867], [7.938, 5.542, 16.956], [7.97, 6.965, 18.936], [2.044, 8.314, 18.926], [2.014, 9.833, 16.999], [7.937, 5.528, 20.897], [7.972, 6.975, 22.874], [2.002, 8.377, 22.854], [2.018, 9.811, 20.873], [4.05, 11.246, 17.011], [4.023, 1.348, 18.942], [5.952, 2.767, 18.938], [5.977, 4.172, 16.999], [4.004, -0.038, 20.862], [4.02, 1.347, 22.876], [5.984, 2.815, 22.851], [5.98, 4.162, 20.879], [4.047, 5.594, 17.0], [4.021, 6.963, 18.943], [5.951, 8.372, 18.886], [5.975, 9.818, 16.985], [4.049, 5.576, 20.867], [4.012, 6.978, 22.877], [5.986, 8.428, 22.89], [5.976, 9.814, 20.871], [7.941, 11.17, 24.84], [7.97, 1.352, 26.784], [2.045, 2.688, 26.768], [2.011, 4.168, 24.83], [7.986, 11.188, 28.741], [7.984, 1.376, 30.699], [2.004, 2.793, 30.737], [2.013, 4.163, 28.714], [7.944, 5.52, 24.839], [7.969, 6.974, 26.795], [2.044, 8.327, 26.773], [2.014, 9.815, 24.827], [7.938, 5.51, 28.749], [7.978, 6.996, 30.709], [1.996, 8.42, 30.731], [2.021, 9.803, 28.72], [4.047, 11.216, 24.867], [4.023, 1.347, 26.777], [5.952, 2.77, 26.765], [5.98, 4.16, 24.824], [4.002, -0.051, 28.702], [4.003, 1.376, 30.701], [5.987, 2.829, 30.676], [5.975, 4.157, 28.696], [4.043, 5.559, 24.868], [4.021, 6.973, 26.779], [5.951, 8.385, 26.735], [5.979, 9.809, 24.827], [4.046, 5.571, 28.709], [4.007, 7.007, 30.707], [5.992, 8.454, 30.768], [5.972, 9.801, 28.721]]}, "run_times": ["r²SCAN+rVV10 relaxation of a strained layer in VASP, 2 runs (4 to 32 atoms): 65 to 1,177 s each on 16 vCPUs (AMD EPYC, Intel Xeon).", "r²SCAN and HSE06 levels of a strained layer in VASP, 2 runs (4 to 32 atoms): 246 to 551 s each on 16 vCPUs (Intel Xeon).", "r²SCAN levels of a strained layer, without and with spin–orbit coupling, in VASP, 2 runs (4 to 32 atoms): 62 to 704 s each on 16 vCPUs (AMD EPYC, Intel Xeon).", "r²SCAN relaxation of the superlattice in VASP (128 atoms): 6,962 s on 60 vCPUs (AMD EPYC)."]}